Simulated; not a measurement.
{"material": "Ru(0001) on MoO₃(100) (molybdite structure)", "family": "metal films on oxides and halides", "design": {"metal": "Ru(0001)", "substrate": "MoO3(100)"}, "interface": "Ru(0001) on MoO₃(100) (molybdite structure)", "metal_structure": "hcp", "model": "A clean film on a clean face, at 0 K. It is strained to a common cell with at least six of its atoms to a layer, and never to a smaller one or a multiple of that, even where the two lattices match, so it usually meets the face at many different sites. The work of adhesion is the work to part them, or twice the metal's surface energy if that is less. The contact angle follows from it by the Young–Dupré equation.", "method": "r²SCAN+rVV10 with PAW at 450 eV, in the DFT code. The learned potential PET-MAD searched for the face's reconstruction and the film's placing, and DFT relaxed the lowest that it found, with the ceramic's lower half held and the film's outer layers rigid. There is no dipole correction. Each material's crystal and surface energy, and an insulator's band edges, were calculated once beforehand, and aren't among this design's timed runs.", "check_against_measurements": {"summary": "The work of adhesion was compared with published wetting, mostly read at second hand (Harding 1970, Ogino 1973, Li 1992, Gladkikh 2015, and others). Nearly all is of liquid drops, whose works were divided by 0.78, the median ratio of the liquids' measured tensions to the calculated surface energies. On 46 pairs, changes were 0.73 J/m² off, against 0.84 for predicting none, but changes of substrate alone were no better than predicting none, and Fe, Co and Ni on silica came out about 1 J/m² too low. So the least change is supported only for a change of metal. A single contact angle, fitted to all pairs, does better, at 0.60. Pairs that reacted in the laboratory were left out, though some are allowed here, such as Ti on MgO. The angle was not scored, and the height and the barrier are unchecked. Three pairs that were found later, on Y₂O₃ and BaTiO₃, were missed by 0.4 to 0.6 J/m², and leave those figures nearly as they are. Only 16 of the listed crystals were compared, so the rest are unchecked, as are films of Sb, Bi and compounds.", "properties": {"work of adhesion": {"bar": "missed, with an error in a change of 0.73 J/m² where at most 0.45 was allowed, and 73% of signs right where 80% were needed", "least_change_taken_as_resolved": "0.8 J/m²"}}, "failed": {"a work of adhesion's change between two substrates": "an error in a change of 0.68 J/m², against a bar of 0.45 and 0.60 for predicting no change"}}, "warnings": ["A barrier below about 1 eV may be no barrier at all, since r²SCAN's Fermi level stops near its own conduction edge, which lies up to 0.8 eV below HSE06's.", "There is no Hubbard U, and no spin unless the metal is a magnet, so electrons that pass to the oxide's cations are poorly described."], "work_of_adhesion_J_per_m2": 1.31, "work_to_part_J_per_m2": 1.31, "work_to_part_before_sides_relax_J_per_m2": 1.87, "work_to_part_by_PET_MAD_J_per_m2": 0.92, "contact_angle_degrees": 126, "metal_surface_energy_J_per_m2": 3.24, "ceramic_surface_energy_mean_of_both_faces_J_per_m2": 0.21, "first_layer_above_highest_ceramic_atom_angstrom": 1.94, "first_layer_to_nearest_ceramic_atom": {"Ru–O": {"least_angstrom": 2.0, "mean_angstrom": 2.57}, "Ru–Mo": {"least_angstrom": 3.74, "mean_angstrom": 4.03}}, "area_angstrom2": 57.4, "film_principal_strains": [0.0499, -0.0342], "angle_as_laid_between_film_shortest_in_plane_bond_and_face_shortest_repeat_degrees": 28.0, "k_mesh": [4, 4, 1], "electron_barrier_with_HSE06_edges_eV": 0.4, "ceramic_HSE06_gap_on_its_mesh_eV": 3.27, "barrier_range_over_the_middle_atoms_eV": 0.58, "barrier_definition": "The bulk's HSE06 conduction edge, lined up on the electrostatic potential at the slab's middle atoms, less the slab's r²SCAN+rVV10 Fermi level. The range is the span of those atoms' line-ups. That span is between single sites of a thin, relaxed slab, and isn't the mean's error. In 101 test designs the innermost atoms alone moved the mean by at most about 0.25 eV.", "bulk_HSE06_and_r2SCAN_edges_seconds_on_16_CPUs": 131, "structure_relaxed_by_PET_MAD": {"cell_angstrom": [[0.0, 7.81, 0.0], [-7.353, -3.905, 0.0], [0.0, 0.0, 32.648]], "elements": ["O", "O", "O", "O", "Mo", "Mo", "Mo", "Mo", "O", "O", "O", "O", "O", "O", "O", "O", "O", "O", "O", "O", "O", "O", "O", "O", "Mo", "Mo", "Mo", "Mo", "O", "O", "O", "O", "O", "O", "O", "O", "Mo", "Mo", "Mo", "Mo", "O", "O", "O", "O", "O", "O", "O", "O", "O", "O", "O", "O", "O", "O", "O", "O", "Mo", "Mo", "Mo", "Mo", "O", "O", "O", "O", "Ru", "Ru", "Ru", "Ru", "Ru", "Ru", "Ru", "Ru", "Ru", "Ru", "Ru", "Ru", "Ru", "Ru", "Ru", "Ru", "Ru", "Ru", "Ru", "Ru", "Ru", "Ru", "Ru", "Ru", "Ru", "Ru", "Ru", "Ru", "Ru", "Ru", "Ru", "Ru", "Ru", "Ru", "Ru", "Ru"], "positions_angstrom": [[-0.921, 2.086, 5.5], [-0.921, 5.991, 5.5], [-4.598, -1.819, 5.5], [-4.598, 2.086, 5.5], [-0.921, 2.25, 7.159], [-0.921, 6.155, 7.159], [-4.598, -1.655, 7.159], [-4.598, 2.25, 7.159], [-0.921, 0.08, 7.38], [-0.921, 3.985, 7.38], [-4.598, 3.985, 7.38], [-4.598, 0.08, 7.38], [-2.76, 1.951, 7.696], [-2.76, 5.856, 7.696], [-6.436, -1.954, 7.696], [-6.436, 1.951, 7.696], [-0.921, 1.953, 9.528], [-0.921, 5.858, 9.528], [-4.597, -1.952, 9.528], [-4.597, 1.953, 9.528], [-2.759, 3.826, 9.838], [-2.759, -0.08, 9.838], [-6.436, -0.08, 9.838], [-6.436, 3.826, 9.838], [-2.759, 1.65, 10.062], [-2.759, 5.555, 10.062], [-6.435, -2.256, 10.062], [-6.435, 1.65, 10.062], [-2.758, 1.818, 11.723], [-2.758, 5.723, 11.723], [-6.434, -2.087, 11.723], [-6.434, 1.818, 11.723], [-0.919, 3.754, 12.553], [-0.918, -0.151, 12.525], [-4.61, -0.12, 12.55], [-4.589, 3.782, 12.55], [-0.92, 3.605, 14.204], [-0.92, -0.312, 14.174], [-4.6, -0.304, 14.202], [-4.595, 3.602, 14.203], [-0.92, 1.856, 14.448], [-0.916, 5.757, 14.43], [-4.626, -2.048, 14.415], [-4.565, 1.858, 14.42], [-2.738, -0.071, 14.81], [-2.74, 3.926, 14.835], [-6.455, 3.84, 14.812], [-6.451, 0.014, 14.837], [-0.919, 3.916, 16.718], [-0.921, -0.104, 16.762], [-4.585, -0.055, 16.49], [-4.607, 3.859, 16.487], [-2.717, 1.99, 16.723], [-2.814, 5.876, 17.153], [-6.478, -1.916, 16.747], [-6.373, 1.974, 17.127], [-2.779, 0.288, 17.037], [-2.793, 4.13, 17.063], [-6.417, 4.187, 17.041], [-6.403, 0.227, 17.064], [-3.036, 0.352, 18.768], [-3.018, 3.675, 18.742], [-6.157, 4.228, 18.774], [-6.178, -0.202, 18.75], [-13.198, 0.675, 20.749], [-8.246, 3.286, 20.861], [-13.168, -1.906, 20.827], [-10.619, 1.998, 20.827], [-8.245, 0.714, 20.86], [-13.202, 3.322, 20.735], [-10.635, -0.58, 20.737], [-8.243, 5.904, 20.852], [-10.647, 4.576, 20.752], [-7.344, 4.607, 22.886], [-9.839, 3.31, 22.877], [-7.363, 1.999, 22.9], [-12.292, 2.0, 22.821], [-9.84, 0.686, 22.874], [-7.343, 7.201, 22.883], [-12.258, -0.598, 22.828], [-9.854, 5.904, 22.848], [-12.266, 4.592, 22.828], [-13.114, 0.697, 25.02], [-8.212, 3.3, 25.02], [-13.114, -1.906, 25.02], [-10.663, 1.999, 25.02], [-8.212, 0.697, 25.02], [-13.114, 3.3, 25.02], [-10.663, -0.605, 25.02], [-8.212, 5.904, 25.02], [-10.663, 4.602, 25.02], [-7.395, 4.602, 27.148], [-9.846, 3.3, 27.148], [-7.395, 1.999, 27.148], [-12.297, 1.999, 27.148], [-9.846, 0.697, 27.148], [-7.395, 7.206, 27.148], [-12.297, -0.605, 27.148], [-9.846, 5.904, 27.148], [-12.297, 4.602, 27.148]]}, "structure_relaxed_by_DFT": {"cell_angstrom": [[0.0, 7.81, 0.0], [-7.353, -3.905, 0.0], [0.0, 0.0, 32.648]], "elements": ["O", "O", "O", "O", "Mo", "Mo", "Mo", "Mo", "O", "O", "O", "O", "O", "O", "O", "O", "O", "O", "O", "O", "O", "O", "O", "O", "Mo", "Mo", "Mo", "Mo", "O", "O", "O", "O", "O", "O", "O", "O", "Mo", "Mo", "Mo", "Mo", "O", "O", "O", "O", "O", "O", "O", "O", "O", "O", "O", "O", "O", "O", "O", "O", "Mo", "Mo", "Mo", "Mo", "O", "O", "O", "O", "Ru", "Ru", "Ru", "Ru", "Ru", "Ru", "Ru", "Ru", "Ru", "Ru", "Ru", "Ru", "Ru", "Ru", "Ru", "Ru", "Ru", "Ru", "Ru", "Ru", "Ru", "Ru", "Ru", "Ru", "Ru", "Ru", "Ru", "Ru", "Ru", "Ru", "Ru", "Ru", "Ru", "Ru", "Ru", "Ru"], "positions_angstrom": [[-0.921, 2.086, 5.5], [-0.921, 5.991, 5.5], [-4.598, -1.819, 5.5], [-4.598, 2.086, 5.5], [-0.921, 2.25, 7.159], [-0.921, 6.155, 7.159], [-4.598, -1.655, 7.159], [-4.598, 2.25, 7.159], [-0.921, 0.08, 7.38], [-0.921, 3.985, 7.38], [-4.598, 3.985, 7.38], [-4.598, 0.08, 7.38], [-2.76, 1.951, 7.696], [-2.76, 5.856, 7.696], [-6.436, -1.954, 7.696], [-6.436, 1.951, 7.696], [-0.921, 1.953, 9.528], [-0.921, 5.858, 9.528], [-4.597, -1.952, 9.528], [-4.597, 1.953, 9.528], [-2.759, 3.826, 9.838], [-2.759, -0.08, 9.838], [-6.436, -0.08, 9.838], [-6.436, 3.826, 9.838], [-2.759, 1.65, 10.062], [-2.759, 5.555, 10.062], [-6.435, -2.256, 10.062], [-6.435, 1.65, 10.062], [-2.758, 1.818, 11.723], [-2.758, 5.723, 11.723], [-6.434, -2.087, 11.723], [-6.434, 1.818, 11.723], [-0.922, 3.764, 12.554], [-0.923, -0.133, 12.54], [-4.607, -0.102, 12.545], [-4.595, 3.8, 12.545], [-0.926, 3.647, 14.214], [-0.925, -0.263, 14.199], [-4.603, -0.24, 14.206], [-4.605, 3.666, 14.207], [-0.929, 1.879, 14.444], [-0.923, 5.781, 14.424], [-4.619, -2.013, 14.408], [-4.589, 1.893, 14.412], [-2.75, -0.051, 14.823], [-2.751, 3.9, 14.842], [-6.458, 3.861, 14.824], [-6.456, -0.014, 14.845], [-0.926, 3.926, 16.684], [-0.927, -0.048, 16.698], [-4.601, -0.007, 16.5], [-4.609, 3.908, 16.498], [-2.741, 1.986, 16.856], [-2.79, 5.891, 17.099], [-6.464, -1.921, 16.897], [-6.414, 1.987, 17.076], [-2.788, 0.237, 17.056], [-2.793, 4.117, 17.061], [-6.423, 4.134, 17.066], [-6.417, 0.212, 17.067], [-3.019, 0.24, 18.804], [-3.009, 3.786, 18.784], [-6.206, 4.101, 18.819], [-6.209, -0.079, 18.801], [-13.182, 0.694, 20.732], [-8.238, 3.294, 20.799], [-13.122, -1.903, 20.764], [-10.62, 2.003, 20.771], [-8.236, 0.714, 20.797], [-13.189, 3.318, 20.717], [-10.637, -0.586, 20.716], [-8.231, 5.908, 20.801], [-10.641, 4.597, 20.733], [-7.36, 4.612, 22.819], [-9.818, 3.306, 22.79], [-7.349, 2.003, 22.796], [-12.262, 2.006, 22.782], [-9.82, 0.699, 22.786], [-7.36, 7.203, 22.818], [-12.268, -0.599, 22.773], [-9.83, 5.91, 22.793], [-12.275, 4.606, 22.774], [-13.116, 0.699, 24.914], [-8.213, 3.302, 24.914], [-13.116, -1.904, 24.914], [-10.664, 2.001, 24.914], [-8.213, 0.699, 24.914], [-13.116, 3.302, 24.914], [-10.664, -0.603, 24.914], [-8.213, 5.906, 24.914], [-10.664, 4.604, 24.914], [-7.396, 4.604, 27.042], [-9.847, 3.302, 27.042], [-7.396, 2.001, 27.042], [-12.298, 2.001, 27.042], [-9.847, 0.699, 27.042], [-7.396, 7.208, 27.042], [-12.298, -0.603, 27.042], [-9.847, 5.906, 27.042], [-12.298, 4.604, 27.042]]}, "run_times": ["search of a film's placings with PET-MAD (100 atoms): 55 s on 16 vCPUs (Intel Xeon).", "r²SCAN+rVV10 relaxation of a slab, 5 runs (36 to 100 atoms): 39 to 305 s each on 16 vCPUs (AMD EPYC, Intel Xeon).", "r²SCAN+rVV10 levels of a slab (100 atoms): 103 s on 16 vCPUs (AMD EPYC)."]}